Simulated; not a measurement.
{"formula": "RbPd2Se3", "space_group": "P-3m1", "property": "effective masses", "method": {"name": "r²SCAN+rVV10 without spin–orbit coupling or phonons, as the bare bands' conductivity masses, averaged over each edge's carriers at 300 K", "program": "The DFT code and BoltzTraP2 26.3.1", "known_error": "In our tests against HSE06 with spin–orbit coupling, r²SCAN's mean masses were 8% off for the electrons of 12 semiconductors and 13% off for the holes of nine, which were mostly too light."}, "notes": ["A carrier's mass is the harmonic mean over directions.", "The distance to the next band is the least at one k-point, among the states within 0.1 eV of the edge.", "Coordinates of k are in the reciprocal axes of the conventional cell."], "caution": "Some of these results are doubtful; see the notes after them.", "values": {"electron_mass_mₑ": 0.56, "electron_masses_by_direction_mₑ": {"in the ab plane": 0.37, "along c": 16}, "electron_density_of_states_mass_mₑ": 2.8, "effective_density_of_conduction_states_at_300_K_per_cm3": 1.2e+20, "conduction_bottom_at": "near k = (0.49, 0, 0.33)", "distance_to_the_next_conduction_band_eV": 0.45, "hole_mass_mₑ": 1.2, "hole_masses_by_direction_mₑ": {"in the ab plane": 0.81, "along c": 35}, "hole_density_of_states_mass_mₑ": 4.9, "effective_density_of_valence_states_at_300_K_per_cm3": 2.7e+20, "valence_top_at": "L", "distance_to_the_next_valence_band_eV": 0.06}, "structure": {"cell": {"a": 7.307, "c": 6.813}, "sites": [["Rb", "2d", "1/3", "2/3", 0.3938], ["Pd", "1a", 0, 0, 0], ["Pd", "3e", 0.5, 0, 0], ["Se", "6i", 0.1695, 0.8305, 0.8101]], "relaxed_in": "r²SCAN+rVV10", "starting_structure": "a calculated one, made by putting other elements into a structure from the Materials Project or the Crystallography Open Database and relaxing it with the learned potential PET-OMat"}, "ground_state": {"method": "r²SCAN+rVV10", "program": "dft", "energy_above_hull_meV_per_atom": 8, "magnetic_order": "none"}, "notes_on_the_results": {"notes": ["The valence band comes within 0.02 eV of its top at a point near k = (0.49, 0, 0.33) too.", "HSE06 puts the valence top at K, so the holes' masses may differ from these.", "The remaining notes are on the crystal's structure and ground state.", "Another structure of this formula, one built by analogy with a form of RbPt₂Se₃, in space group R-3m, lies 7 meV per atom below the crystal.", "At its size, the gap in r²SCAN+rVV10 is typically 20 to 40% too narrow, by our tests, and can be under half the real one."]}, "run_times": {"this_property": ["r²SCAN+rVV10 single point with band energies, 2 runs (12 atoms, 48 k-points): 13 s (bands at 1 k-point) and 22 s (bands at 27 k-points) on 4 vCPUs (Intel Xeon).", "r²SCAN+rVV10 single point with band energies, 5 runs (12 atoms, 48 k-points): from 18 s (bands at 155 k-points) to 40 s (bands at 320 k-points) on 16 vCPUs (Intel Xeon), summing to 2.4 min.", "BoltzTraP2, band interpolation and Boltzmann transport (12 atoms, 6 bands, 671 irreducible k-points): 18 s on 4 vCPUs (AMD EPYC).", "Together these used 42 vCPU-minutes."]}}